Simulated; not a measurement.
{"material": "Hf0.5Zr0.5O2 with Y on 12.5% of the cation sites, Ti on 6.25% of the cation sites and compensating vacancies on 3.12% of the O sites, stress-free", "wanted": "its permittivity, stiffness and piezoelectric constants", "series": ["Hf0.5Zr0.5O2 with 4 X on cation sites, 2 Ti on cation sites and 2 anion vacancies, in a cell of 32 formula units, stress-free: the element X changes", "Hf0.5Zr0.5O2 with 4 Y on cation sites, 2 X on cation sites and 2 anion vacancies, in a cell of 32 formula units, stress-free: the element X changes", "Hf0.5Zr0.5O2 with 2n Y on cation sites, n Ti on cation sites and n anion vacancies, in a cell of 32 formula units, stress-free: the number n changes", "Fluorite oxides with 4 Y on cation sites, 2 Ti on cation sites and 2 anion vacancies, in a cell of 32 formula units, stress-free: the host changes"], "method": "Plane-wave PAW DFT in our DFT code, at 0 K, in a neutral periodic cell of 32 formula units, Hf13Zr13Y4Ti2O62, with a smooth cutoff centred at 570 eV (510 in HSE06). Structures were searched with the learned potential PET-MAD, and relaxed on the forces of r²SCAN+rVV10. The cations are in one fixed quasi-random arrangement. Vacancies and guest anions are on the lowest sites that a search of each stress-free phase found. The search for the tetragonal phase leans against forms in which Hf and Zr lose their eighth bond, so such a form can lie lower. The cell's edges are relaxed and its angles held, but for the monoclinic one. Values in r²SCAN, PBEsol, LDA and HSE06 are each relaxed again in that functional, on its own lattice. Gaps are between the last filled and the first empty level on four k-points that include Γ, after a search for lower electronic states. Optical permittivities and Born charges are by perturbation theory, on k-points that our DFT code refines. The ions' harmonic response, the stiffness and the Berry phases are by finite differences on the k-point (¼, ¼, ¼), and in HSE06 on those four points.", "definitions": "Permittivities are relative and at fixed strain, stiffnesses are at fixed field, and piezoelectric constants are the proper ones. All are those of one domain, with no part from moving walls, hopping defects or a change of phase. Axes 1, 2 and 3 are x, y and z, which lie along or near each cell's a, b and c. In the polar phase a is the long axis, and c points along the polarisation as counted from the fluorite structure. The tetragonal phase has a cell like the fluorite's, and its fourfold axis is that of its largest shift, which is usually a. d33f is along c, with the plane across it clamped. A mean is a third of the trace. The effective polar frequency is that at which one vibration with all the Born charges' strength would give the ions' part of the permittivity. The shifts are means along axis 3, for a field or a strain along it, and linearity is tested only there. Coordinations are Hoppe's effective ones.", "known_errors": ["Mean errors of r²SCAN+rVV10 against measurements at room temperature, with marks that were set beforehand: monoclinic and polar fluorites' static permittivity, 17% on 4 values (mark 25%); bulk yttria-stabilised zirconia's static permittivity, 21% on 4 values (mark 20%) and 44% on 1 change with doping, which misses; doped tetragonal and cubic films' static permittivity, 41% on 6 values (mark 25%), which misses; yttria-stabilised zirconia's optical permittivity, 9% on 1 value (mark 10%).", "For HfO2 and its alloys alone, the sizes were off by these amounts: static permittivity −31 to +145% (8 values).", "For ZrO2 and its alloys alone, the sizes were off by these amounts: static permittivity −11 to +27% (6 values); optical permittivity +9% (1 value).", "Laboratories differ by up to about half on these permittivities. Stiffnesses, piezoelectric constants, strained films and uncompensated vacancies weren't checked against measurements.", "Against denser k-meshes, in one or two doped cells, the semilocal permittivities, stiffnesses and e33 moved by 0.2% at most, and the shears' e by under 2%, but the one k-point splits tetragonal HfO2's two equal principal values by up to 6%.", "In 16 polar cells VASP, along our DFT code's patterns of shifts, differed on average by 2.9% in the ions' part of ε33, 3.7% in e33 and 0.6% in C33.", "In 3 doped hafnias, the standard deviation between two or three quasi-random arrangements was 0 to 2% in the monoclinic phase's mean static permittivity, 1 to 5% in the polar one's, 18 to 39% in the tetragonal one's and 7 to 43% in e33.", "In 5 doped zirconias, the standard deviation between two or three quasi-random arrangements was 0 to 1% in the monoclinic phase's mean static permittivity, 1 to 10% in the polar one's, 2 to 7% in the tetragonal one's and 3 to 32% in e33."], "doubts": ["Some of these results are doubtful; see the notes after them."], "phases": {"polar orthorhombic (Pca2₁)": {"mean_static_permittivity": {"r²SCAN+rVV10": 24.7, "r²SCAN": 25.3, "PBEsol": 26.2, "LDA": 25.1, "HSE06": 24.5}, "static_permittivity_11_22_33": {"r²SCAN+rVV10": [21.3, 25.2, 27.5], "r²SCAN": [21.7, 26.2, 28.0], "PBEsol": [22.3, 27.3, 28.9], "LDA": [21.6, 25.6, 28.0], "HSE06": [20.9, 25.2, 27.5]}, "mean_optical_permittivity": {"r²SCAN+rVV10": 4.83, "r²SCAN": 4.81, "PBEsol": 5.26, "LDA": 5.26, "HSE06": 4.48}, "e33_C_per_m2": {"r²SCAN+rVV10": -0.68, "r²SCAN": -0.58, "PBEsol": -0.62, "LDA": -0.75, "HSE06": -0.53}, "e31_C_per_m2": {"r²SCAN+rVV10": -0.61, "r²SCAN": -0.76, "PBEsol": -0.49, "LDA": -0.25, "HSE06": -0.77}, "e32_C_per_m2": {"r²SCAN+rVV10": -0.69, "r²SCAN": -0.65, "PBEsol": -0.61, "LDA": -0.63, "HSE06": -0.56}, "e15_C_per_m2": {"r²SCAN+rVV10": -0.02, "r²SCAN": -0.02, "PBEsol": 0.02, "LDA": 0.03, "HSE06": 0.01}, "e24_C_per_m2": {"r²SCAN+rVV10": 0.74, "r²SCAN": 0.75, "PBEsol": 0.79, "LDA": 0.8, "HSE06": 0.7}, "d33_pm_per_V": {"r²SCAN+rVV10": -1.1, "r²SCAN": -0.8, "PBEsol": -1.1, "LDA": -1.5, "HSE06": -0.7}, "d31_pm_per_V": {"r²SCAN+rVV10": -1.1, "r²SCAN": -1.7, "PBEsol": -0.6, "LDA": 0.2, "HSE06": -1.8}, "d32_pm_per_V": {"r²SCAN+rVV10": -1.0, "r²SCAN": -0.9, "PBEsol": -1.0, "LDA": -1.2, "HSE06": -0.6}, "d15_pm_per_V": {"r²SCAN+rVV10": -0.4, "r²SCAN": -0.3, "PBEsol": 0.3, "LDA": 0.0, "HSE06": 0.1}, "d24_pm_per_V": {"r²SCAN+rVV10": 10.4, "r²SCAN": 10.7, "PBEsol": 11.5, "LDA": 11.4, "HSE06": 9.6}, "d33f_pm_per_V": {"r²SCAN+rVV10": -1.75, "r²SCAN": -1.5, "PBEsol": -1.68, "LDA": -1.91, "HSE06": -1.33}, "C11_C22_C33_GPa": {"r²SCAN+rVV10": [351, 394, 391], "r²SCAN": [343, 388, 390], "PBEsol": [340, 376, 375], "LDA": [356, 400, 393], "HSE06": [346, 395, 398]}, "C23_C13_C12_GPa": {"r²SCAN+rVV10": [131, 111, 143], "r²SCAN": [128, 105, 136], "PBEsol": [128, 109, 139], "LDA": [138, 120, 152], "HSE06": [128, 103, 134]}, "C44_C55_C66_GPa": {"r²SCAN+rVV10": [73, 66, 85], "r²SCAN": [72, 64, 84], "PBEsol": [69, 63, 83], "LDA": [72, 66, 82], "HSE06": [74, 64, 86]}, "Hill_bulk_and_shear_moduli_GPa": {"r²SCAN+rVV10": [211, 91], "r²SCAN": [206, 90], "PBEsol": [204, 87], "LDA": [218, 89], "HSE06": [207, 92]}, "gap_eV": {"r²SCAN+rVV10": 3.37, "r²SCAN": 3.37, "PBEsol": 3.0, "LDA": 3.0, "HSE06": 4.67}, "lattice_constants_A": {"r²SCAN+rVV10": [5.211, 5.088, 5.096], "r²SCAN": [5.228, 5.1, 5.11], "PBEsol": [5.204, 5.081, 5.088], "LDA": [5.155, 5.043, 5.047], "HSE06": [5.219, 5.092, 5.101]}, "what_explains_them_in_r²SCAN+rVV10": {"volume_per_cation_site_A3": 33.78, "density_g_per_cm3": 7.603, "by_element": {"Y": {"coordination": 6.8, "bond_A": 2.284, "bader_charge_e": 2.25, "mean_born_charge_e": 4.02, "shift_against_O_pm_per_MV_per_cm": 1.12, "shift_against_O_pm_per_percent_of_strain": -1.26}, "Hf": {"coordination": 6.6, "bond_A": 2.129, "bader_charge_e": 2.72, "mean_born_charge_e": 5.22, "shift_against_O_pm_per_MV_per_cm": 0.87, "shift_against_O_pm_per_percent_of_strain": -0.53}, "Zr": {"coordination": 6.6, "bond_A": 2.142, "bader_charge_e": 2.68, "mean_born_charge_e": 5.27, "shift_against_O_pm_per_MV_per_cm": 0.98, "shift_against_O_pm_per_percent_of_strain": -0.5}, "Ti": {"coordination": 5.4, "bond_A": 1.958, "bader_charge_e": 2.33, "mean_born_charge_e": 4.86, "shift_against_O_pm_per_MV_per_cm": 0.85, "shift_against_O_pm_per_percent_of_strain": -0.72}, "O": {"coordination": 3.3, "bond_A": 2.131, "bader_charge_e": -1.35, "mean_born_charge_e": -2.62}}, "largest_shear_stress_that_the_held_shape_leaves_GPa": 0.6, "anions'_mean_polar_shift_A": 0.213, "vacancies'_and_guest_anions'_sites": [{"what": "anion vacancy", "bonded_sites": ["Ti", "Ti", "Zr"], "nearest_dopant_A": 2.0, "nearest_vacancy_A": 4.7}, {"what": "anion vacancy", "bonded_sites": ["Hf", "Hf", "Zr"], "nearest_dopant_A": 3.6, "nearest_vacancy_A": 4.7}], "effective_polar_frequency_per_cm": 289, "ions'_part_of_the_permittivity_33": {"linear": 22.7, "between fields of ±1 MV/cm": 22.8}, "with_the_ions_clamped": {"e33_C_per_m2": 0.46, "C33_GPa": 438}, "ions'_part_of_e33_C_per_m2": {"linear": -1.14, "between strains of ±0.5%": -1.14}}}, "tetragonal (P4₂/nmc)": {"mean_static_permittivity": {"r²SCAN+rVV10": 34.1, "r²SCAN": 32.7, "PBEsol": 34.0, "LDA": 41.3, "HSE06": 30.9}, "static_permittivity's_principal_values": {"r²SCAN+rVV10": [21.6, 37.0, 43.8], "r²SCAN": [21.4, 35.7, 41.0], "PBEsol": [22.8, 37.0, 42.0], "LDA": [23.5, 35.0, 65.3], "HSE06": [21.3, 33.8, 37.6]}, "mean_optical_permittivity": {"r²SCAN+rVV10": 4.81, "r²SCAN": 4.78, "PBEsol": 5.23, "LDA": 5.28, "HSE06": 4.46}, "Hill_bulk_and_shear_moduli_GPa": {"r²SCAN+rVV10": [152, 46]}, "gap_eV": {"r²SCAN+rVV10": 3.82, "r²SCAN": 3.82, "PBEsol": 3.37, "LDA": 3.39, "HSE06": 5.18}, "lattice_constants_A": {"r²SCAN+rVV10": [5.111, 5.173, 5.093], "r²SCAN": [5.123, 5.2, 5.108], "PBEsol": [5.102, 5.164, 5.087], "LDA": [5.061, 5.099, 5.042], "HSE06": [5.115, 5.19, 5.099]}, "share_of_Hf_and_Zr_with_eight_bonds_of_those_that_vacancies_allow": {"r²SCAN+rVV10": 0.67, "r²SCAN": 0.62, "PBEsol": 0.62, "LDA": 0.82, "HSE06": 0.62}, "what_explains_them_in_r²SCAN+rVV10": {"volume_per_cation_site_A3": 33.67, "density_g_per_cm3": 7.629, "by_element": {"Y": {"coordination": 7.4, "bond_A": 2.307, "bader_charge_e": 2.25, "mean_born_charge_e": 3.97, "shift_against_O_pm_per_MV_per_cm": 1.09}, "Hf": {"coordination": 6.8, "bond_A": 2.141, "bader_charge_e": 2.73, "mean_born_charge_e": 5.25, "shift_against_O_pm_per_MV_per_cm": 1.51}, "Zr": {"coordination": 6.5, "bond_A": 2.144, "bader_charge_e": 2.69, "mean_born_charge_e": 5.36, "shift_against_O_pm_per_MV_per_cm": 1.49}, "Ti": {"coordination": 4.7, "bond_A": 1.912, "bader_charge_e": 2.3, "mean_born_charge_e": 4.58, "shift_against_O_pm_per_MV_per_cm": 1.65}, "O": {"coordination": 3.3, "bond_A": 2.138, "bader_charge_e": -1.36, "mean_born_charge_e": -2.63}}, "largest_shear_stress_that_the_held_shape_leaves_GPa": 1.3, "anions'_mean_tetragonal_shift_along_a_b_c_A": [0.07, 0.2, 0.02], "vacancies'_and_guest_anions'_sites": [{"what": "anion vacancy", "bonded_sites": ["Hf", "Ti", "Zr", "Zr"], "nearest_dopant_A": 2.1, "nearest_vacancy_A": 5.3}, {"what": "anion vacancy", "bonded_sites": ["Hf", "Hf", "Hf", "Y"], "nearest_dopant_A": 2.1, "nearest_vacancy_A": 5.3}], "effective_polar_frequency_per_cm": 238, "ions'_part_of_the_permittivity_33": {"linear": 34.8, "between fields of ±1 MV/cm": 35.5}}}, "monoclinic (P2₁/c)": {"mean_static_permittivity": {"r²SCAN+rVV10": 19.3, "r²SCAN": 20.1, "PBEsol": 20.1, "LDA": 18.8, "HSE06": 19.9}, "static_permittivity's_principal_values": {"r²SCAN+rVV10": [15.5, 19.9, 22.4], "r²SCAN": [15.9, 20.3, 24.2], "PBEsol": [16.2, 20.7, 23.2], "LDA": [15.4, 19.5, 21.4], "HSE06": [15.7, 19.6, 24.3]}, "mean_optical_permittivity": {"r²SCAN+rVV10": 4.66, "r²SCAN": 4.62, "PBEsol": 5.04, "LDA": 5.06, "HSE06": 4.29}, "Hill_bulk_and_shear_moduli_GPa": {"r²SCAN+rVV10": [158, 87]}, "gap_eV": {"r²SCAN+rVV10": 3.35, "r²SCAN": 3.3, "PBEsol": 2.95, "LDA": 2.98, "HSE06": 4.64}, "lattice_constants_A": {"r²SCAN+rVV10": [5.267, 5.152, 5.225], "r²SCAN": [5.309, 5.178, 5.225], "PBEsol": [5.28, 5.157, 5.212], "LDA": [5.219, 5.109, 5.176], "HSE06": [5.321, 5.186, 5.203]}, "what_explains_them_in_r²SCAN+rVV10": {"angles_deg": [90.0, 90.0, 99.2], "volume_per_cation_site_A3": 34.99, "density_g_per_cm3": 7.341, "by_element": {"Y": {"coordination": 6.4, "bond_A": 2.249, "bader_charge_e": 2.24, "mean_born_charge_e": 3.98, "shift_against_O_pm_per_MV_per_cm": 0.56}, "Hf": {"coordination": 6.5, "bond_A": 2.12, "bader_charge_e": 2.71, "mean_born_charge_e": 5.12, "shift_against_O_pm_per_MV_per_cm": 0.57}, "Zr": {"coordination": 6.6, "bond_A": 2.142, "bader_charge_e": 2.68, "mean_born_charge_e": 5.2, "shift_against_O_pm_per_MV_per_cm": 0.58}, "Ti": {"coordination": 5.3, "bond_A": 1.955, "bader_charge_e": 2.32, "mean_born_charge_e": 4.82, "shift_against_O_pm_per_MV_per_cm": 0.73}, "O": {"coordination": 3.3, "bond_A": 2.124, "bader_charge_e": -1.35, "mean_born_charge_e": -2.58}}, "largest_shear_stress_that_the_held_shape_leaves_GPa": 1.3, "vacancies'_and_guest_anions'_sites": [{"what": "anion vacancy", "bonded_sites": ["Hf", "Ti", "Y"], "nearest_dopant_A": 2.1, "nearest_vacancy_A": 2.6}, {"what": "anion vacancy", "bonded_sites": ["Hf", "Ti", "Y"], "nearest_dopant_A": 2.1, "nearest_vacancy_A": 2.6}], "effective_polar_frequency_per_cm": 330, "ions'_part_of_the_permittivity_33": {"linear": 15.3, "between fields of ±1 MV/cm": 15.3}}}}, "changes": {"from": "Hf0.5Zr0.5O2, stress-free", "the polar phase's mean static permittivity": {"r²SCAN+rVV10": 1.8, "r²SCAN": 1.7, "PBEsol": 2.0, "LDA": 2.4, "HSE06": 1.8, "methods_agree_on_the_sign": "yes"}, "the polar phase's e33, in C/m²": {"r²SCAN+rVV10": 0.84, "r²SCAN": 0.79, "PBEsol": 0.82, "LDA": 0.86, "HSE06": 0.82, "methods_agree_on_the_sign": "yes"}, "the polar phase's d33 with its plane clamped, in pm/V": {"r²SCAN+rVV10": 2.13, "r²SCAN": 1.98, "PBEsol": 2.14, "LDA": 2.25, "HSE06": 1.99, "methods_agree_on_the_sign": "yes"}, "the tetragonal phase's mean static permittivity": {"r²SCAN+rVV10": -26.1, "r²SCAN": -44.6, "PBEsol": -29.4, "LDA": -4.9, "HSE06": -32.0, "methods_agree_on_the_sign": "yes"}, "the monoclinic phase's mean static permittivity": {"r²SCAN+rVV10": 0.8, "r²SCAN": 1.3, "PBEsol": 0.7, "LDA": 0.3, "HSE06": 1.8, "methods_agree_on_the_sign": "yes"}}, "r²SCAN+rVV10_structure_of_the_polar_phase": {"cell_A": [[10.423, 0.0, 0.0], [0.0, 10.177, 0.0], [0.0, 0.0, 10.192]], "fractional_positions": {"Y": "0.9941 0.9990 0.9991; 0.4943 0.5012 0.4967; 0.5084 0.2558 0.2491; 0.2591 0.4994 0.7458", "Hf": "0.9827 0.9920 0.5000; 0.9945 0.7558 0.2627; 0.9850 0.4846 0.5123; 0.0206 0.2496 0.7478; 0.7337 0.7534 0.5122; 0.7316 0.2525 0.5001; 0.5191 0.7583 0.2458; 0.4841 0.4945 0.0026; 0.5133 0.2653 0.7507; 0.2650 0.9866 0.2479; 0.2470 0.7638 0.9928; 0.2311 0.7569 0.4937; 0.2356 0.2659 0.0019", "Zr": "0.0119 0.7655 0.7534; 0.9775 0.4864 0.9874; 0.0161 0.2590 0.2513; 0.7621 0.9931 0.7485; 0.7633 0.9945 0.2511; 0.7580 0.7534 0.0099; 0.7657 0.4867 0.2628; 0.7312 0.2605 0.0016; 0.4879 0.9913 0.9932; 0.4868 0.9925 0.4968; 0.2664 0.9963 0.7443; 0.2628 0.4935 0.2528; 0.2387 0.2588 0.4984", "Ti": "0.7686 0.4663 0.7433; 0.5039 0.7676 0.7440", "O": "0.8656 0.8569 0.8742; 0.8815 0.8510 0.6239; 0.8613 0.8564 0.3791; 0.8829 0.8639 0.1313; 0.8281 0.5991 0.8705; 0.8233 0.5860 0.6077; 0.9166 0.6029 0.3661; 0.8886 0.6240 0.1194; 0.8714 0.3538 0.8682; 0.8808 0.3503 0.6299; 0.8702 0.3549 0.3802; 0.8765 0.3655 0.1242; 0.9315 0.0875 0.8075; 0.8161 0.0859 0.5694; 0.9345 0.0917 0.3248; 0.8159 0.1038 0.0808; 0.6167 0.8564 0.8671; 0.6328 0.8988 0.6208; 0.6153 0.8816 0.3753; 0.6373 0.8960 0.1194; 0.5868 0.6602 0.6231; 0.6692 0.6456 0.3500; 0.5969 0.6506 0.0774; 0.6214 0.4098 0.8688; 0.6426 0.3857 0.6318; 0.6310 0.3882 0.3758; 0.6334 0.4009 0.1213; 0.6817 0.1585 0.8215; 0.5629 0.1618 0.5710; 0.6803 0.1474 0.3339; 0.5645 0.1612 0.0550; 0.3653 0.8645 0.8705; 0.3875 0.8539 0.6258; 0.3614 0.8449 0.3718; 0.3901 0.8552 0.1202; 0.4349 0.6225 0.8353; 0.3217 0.6050 0.5658; 0.4278 0.5954 0.3017; 0.3165 0.5977 0.0675; 0.3766 0.3604 0.8785; 0.3809 0.3509 0.6276; 0.3600 0.3618 0.3756; 0.3721 0.3641 0.1205; 0.4369 0.0897 0.8132; 0.3146 0.0836 0.5641; 0.4281 0.0712 0.3186; 0.3133 0.0857 0.0680; 0.1280 0.8868 0.8636; 0.1287 0.8844 0.6211; 0.1100 0.8957 0.3712; 0.1350 0.8536 0.1257; 0.1043 0.6401 0.8988; 0.0784 0.6375 0.6122; 0.1623 0.6544 0.3270; 0.1125 0.3822 0.8754; 0.1289 0.3817 0.6219; 0.1128 0.3931 0.3763; 0.1243 0.4176 0.1216; 0.1849 0.1558 0.8275; 0.0704 0.1506 0.5737; 0.1850 0.1578 0.3167; 0.0737 0.1774 0.0772"}}, "notes_on_the_results": {"doubts": ["In PBEsol, LDA and HSE06 the polar cell lies 25% of the way from the pure phase to the antipolar phase, so its piezoelectric constants can be far from an undistorted one's.", "In r²SCAN+rVV10, r²SCAN, PBEsol and HSE06 the tetragonal cell has distorted with the cell's own period, and only 62 to 67% of the Hf and Zr that could have eight bonds keep them. That can halve its permittivity."]}, "run_times": ["one phase's search with PET-MAD, and its r²SCAN+rVV10 relaxations in our DFT code, 6 runs (94 atoms): 633 to 6,745 s each on 8 vCPUs (AMD EPYC, Intel Xeon).", "r²SCAN+rVV10 relaxations and responses to fields and strains, for 3 phases, in our DFT code (94 atoms): 4,800 s on 16 vCPUs (Intel Xeon 6975P-C).", "the phases relaxed again in r²SCAN, in our DFT code, with steps from PET-MAD (94 atoms): 591 s on 8 vCPUs (Intel Xeon).", "r²SCAN relaxations and responses to fields and strains, for 3 phases, in our DFT code (94 atoms): 4,501 s on 16 vCPUs (Intel Xeon).", "the phases relaxed again in PBEsol, in our DFT code, with steps from PET-MAD (94 atoms): 119 s on 8 vCPUs (Intel Xeon).", "PBEsol relaxations and responses to fields and strains, for 3 phases, in our DFT code (94 atoms): 2,605 s on 16 vCPUs (Intel Xeon Platinum 8488C).", "the phases relaxed again in LDA, in our DFT code, with steps from PET-MAD (94 atoms): 147 s on 8 vCPUs (Intel Xeon).", "LDA relaxations and responses to fields and strains, for 3 phases, in our DFT code (94 atoms): 1,226 s on 16 vCPUs (AMD EPYC).", "HSE06 relaxations and responses to fields and strains, for 3 phases, in our DFT code (94 atoms): 493 s on one H100."]}